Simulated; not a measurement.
{"formula": "Ge4TeSe3", "space_group": "Pmn2_1", "property": "surface energy and band edges", "of": {"face": "(1 1 0)", "termination": "half a plane of Te, with Ge at 0.19 Å beneath it as cut"}, "method": {"name": "r²SCAN+rVV10 on a slab, with HSE06 for the band edges that are marked so", "program": "dft", "known_error": "In our tests on ten faces, ionisation energies were on average 0.4 eV off in HSE06 and 0.8 in r²SCAN, and up to 1.1 and 1.7 too low (MgO), and seven faces' affinities 0.3 and 0.4 eV off on average, and up to 0.9 and 1.2; the surface energy is untested."}, "notes": ["The cut leaves half of one plane on each side, and a face that ends in a whole plane can have very different values.", "The slab is bare and stoichiometric. A learned potential (PET-OMat) chose its cut and starting positions, from which r²SCAN+rVV10 relaxed it, with its middle held. A reconstruction may have been missed.", "The values leave out spin–orbit coupling.", "The remaining notes are on the crystal's structure and ground state.", "Without spin–orbit coupling, a narrow gap in r²SCAN+rVV10 of a compound of Sb, Te, Hg or Tl can be too wide as well as too narrow."], "caution": "Some of these results are doubtful; see the notes after them.", "structure": {"cell": {"a": 11.43, "b": 5.817, "c": 5.823}, "sites": [["Ge", "2a", 0, 0.2087, 0], ["Ge", "2a", 0, 0.7597, 0.4687], ["Ge", "4b", 0.2452, 0.712, 0.9689], ["Te", "2a", 0, 0.2449, 0.5223], ["Se", "2a", 0, 0.7632, 0.0276], ["Se", "4b", 0.2495, 0.2698, 0.0242]], "relaxed_in": "r²SCAN+rVV10", "starting_structure": "a calculated one from the Alexandria database", "slab": {"atoms": 48, "thickness_A": 15.6, "surface_cell": {"a": 5.82, "b": 12.83, "gamma": 90.0}}}, "values": {"surface_energy_J_per_m2": 0.35, "ionisation_energy_eV": 4.72, "electron_affinity_eV": 4.05, "ionisation_energy_hse06_eV": 4.81, "electron_affinity_hse06_eV": 3.93, "gap_at_face_eV": 0.67, "tensile_surface_stress_averaged_over_directions_N_per_m": 0.3, "outer_atoms_move_out_from_slab_middle_A": {"Te": 0.09}}, "ground_state": {"method": "r²SCAN+rVV10", "program": "dft", "energy_above_hull_meV_per_atom": 69, "magnetic_order": "none"}, "notes_on_the_results": {"notes": ["The surface stress isn't converged with thickness: a thinner slab gives 0.0 N/m.", "The cut breaks 5.4 Ge–Se (2.59 to 2.88 Å) and 5.4 Ge–Te (2.94 to 3.01 Å) bonds per nm², besides 5.4 Ge–Se (3.23 to 3.26 Å) contacts, for the two new faces together.", "Another cut of this face gives 0.31 J/m², as the mean of its two sides."]}, "run_times": {"this_property": ["The learned potential PET-OMat, first guess at the structure, which DFT may not use (16 atoms): 10 s on 4 vCPUs (Intel Xeon).", "The learned potential PET-OMat, screening and relaxations of candidate slabs, 3 runs (at most 128 atoms): from 72 s (1 face) to 7.0 min (12 faces) on 16 vCPUs, summing to 9.4 min.", "r²SCAN+rVV10 single point, 11 runs (cell with vacuum): from 14 s (32 atoms, 6 k-points) to 56 s (48 atoms, 15 k-points) on 16 vCPUs (AMD EPYC), summing to 5.8 min.", "r²SCAN+rVV10 single point, 3 runs (cell with vacuum): from 25 s (16 atoms, 9 k-points) to 52 s (32 atoms, 6 k-points) on 4 vCPUs (AMD EPYC), summing to 2.1 min.", "r²SCAN+rVV10 single point, 5 runs: from 20 s (16 atoms, 90 k-points) to 66 s (32 atoms, 15 k-points, cell with vacuum) on 4 vCPUs, summing to 3.5 min.", "r²SCAN+rVV10 single point (32 atoms, 15 k-points, cell with vacuum): 4 s on one H100 GPU.", "r²SCAN+rVV10 relaxation in a fixed cell, 2 runs (cell with vacuum, 6 steps): 77 s (16 atoms, 16 k-points) and 90 s (32 atoms, 8 k-points) on 4 vCPUs (Intel Xeon).", "r²SCAN+rVV10 relaxation in a fixed cell, 2 runs (32 atoms, 8 k-points, cell with vacuum): 5 s (6 steps) and 5 s (5 steps) on one H100 GPU.", "r²SCAN+rVV10 relaxation in a fixed cell, 6 runs (cell with vacuum): from 27 s (32 atoms, 8 k-points, 5 steps) to 68 s (48 atoms, 8 k-points, 6 steps) on 16 vCPUs (AMD EPYC), summing to 5.2 min.", "r²SCAN+rVV10 single point with band energies, 5 runs (cell with vacuum): from 63 s (32 atoms, 25 k-points, bands at 38 k-points) to 2.0 min (48 atoms, 15 k-points, bands at 22 k-points) on 16 vCPUs (AMD EPYC), summing to 7.7 min.", "r²SCAN+rVV10 single point with band energies (16 atoms, 75 k-points, bands at 1 k-point): 32 s on 4 vCPUs (AMD EPYC).", "HSE06 single point with band energies (16 atoms, 75 k-points, bands at 4 k-points): 64 s on 32 vCPUs (AMD EPYC).", "HSE06 single point, 5 runs (cell with vacuum): from 31 s (16 atoms, 9 k-points) to 2.0 min (32 atoms, 6 k-points) on 16 vCPUs (AMD EPYC), summing to 7.6 min.", "Together these used 11 vCPU-hours and 14 s of an H100.", "These runs were for 5 cuts of its faces together."]}}